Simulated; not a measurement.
{"formula": "CdSnAsP", "space_group": "I2_12_12_1", "property": "surface energy and band edges", "of": {"face": "(0 1 1)", "terminations": ["As, with Cd at 0.62 Å beneath it as cut", "Cd, with P at 0.79 Å beneath it as cut"]}, "method": {"name": "r²SCAN+rVV10 on a slab", "program": "dft"}, "notes": ["The cut breaks 5.1 Cd–P (2.57 Å), 2.5 Cd–As (2.64 Å) and 2.5 Sn–As (2.60 Å) bonds per nm², for the two new faces together.", "The slab's two sides differ, so its energy and stress are their means, and any pair of numbers is in the order of the terminations.", "The slab is bare and stoichiometric. A learned potential (PET-OMat) chose its cut.", "The values leave out spin–orbit coupling."], "caution": "Some of these results are doubtful; see the notes after them.", "values": {"mean_surface_energy_J_per_m2": null, "ionisation_energy_eV": null, "electron_affinity_eV": null}, "structure": {"cell": {"a": 5.967, "b": 6.04, "c": 11.78}, "sites": [["Cd", "4c", 0, 0.25, 0.1157], ["Sn", "4c", 0, 0.25, 0.6237], ["As", "4a", 0.2479, 0, 0.25], ["P", "4b", 0.25, 0.5122, 0]], "relaxed_in": "r²SCAN+rVV10", "starting_structure": "a calculated one, made by putting other elements into a structure from the Materials Project or the Crystallography Open Database and relaxing it with the learned potential PET-OMat", "slab": {"atoms": 32, "thickness_A": 21.5, "surface_cell": {"a": 5.97, "b": 7.26, "gamma": 65.7}}}, "ground_state": {"method": "r²SCAN+rVV10", "program": "dft", "energy_above_hull_meV_per_atom": 4, "magnetic_order": "none"}, "notes_on_the_results": {"notes": ["As cut, the slab has an electric field inside, from a polar cut or from charge that passes between its sides, and it wasn't relaxed. Another termination of this face needn't have one. Such a field tilts a slab's levels, and makes its energy depend on its thickness. So its figures are unreliable, and none is given as a value.", "The remaining notes are on the crystal's structure and ground state.", "In r²SCAN+rVV10, a gap as narrow as this crystal's is often half the real one, or less."], "on_the_method": {"known_error": "None applies, since it gives no value."}}, "run_times": {"this_property": ["The learned potential PET-OMat, first guess at the structure, which DFT may not use (8 atoms): 7 s on 4 vCPUs (Intel Xeon).", "The learned potential PET-OMat, screening and relaxations of candidate slabs, 3 runs (at most 128 atoms): from 29 s (1 face) to 3.8 min (14 faces) on 16 vCPUs (AMD EPYC), summing to 5.4 min.", "r²SCAN+rVV10 single point, 17 runs: from 19 s (16 atoms, 105 k-points) to 4.5 min (64 atoms, 40 k-points, cell with vacuum) on 16 vCPUs (AMD EPYC), summing to 24 min.", "r²SCAN+rVV10 single point, 7 runs: from 24 s (8 atoms, 140 k-points) to 7.2 min (48 atoms, 15 k-points, cell with vacuum) on 4 vCPUs, summing to 15 min.", "r²SCAN+rVV10 relaxation in a fixed cell (24 atoms, 16 k-points, cell with vacuum, 5 steps): 6 s on one H100 GPU.", "r²SCAN+rVV10 relaxation in a fixed cell, 6 runs (cell with vacuum): from 71 s (48 atoms, 8 k-points, 7 steps) to 3.3 min (64 atoms, 8 k-points, 9 steps) on 16 vCPUs (AMD EPYC), summing to 11 min.", "r²SCAN+rVV10 single point with band energies, 3 runs (cell with vacuum): from 90 s (40 atoms, 16 k-points, bands at 20 k-points) to 3.1 min (64 atoms, 12 k-points, bands at 17 k-points) on 16 vCPUs (AMD EPYC), summing to 7.5 min.", "r²SCAN+rVV10 single point with band energies, 2 runs (8 atoms, bands at 1 k-point): 10 s (75 k-points) and 13 s (5×5×5 k-mesh) on 4 vCPUs (AMD EPYC).", "HSE06 single point (8 atoms, 75 k-points): 12 s on 16 vCPUs (AMD EPYC).", "HSE06 single point, 2 runs (cell with vacuum): 8.1 min (24 atoms, 9 k-points) and 77 min (48 atoms, 6 k-points) on 16 vCPUs (AMD EPYC).", "HSE06 single point (48 atoms, 6 k-points, cell with vacuum): 30 min on 32 vCPUs (AMD EPYC).", "Together these used 52 vCPU-hours and 6 s of an H100.", "These runs were for 5 cuts of its faces together."]}}